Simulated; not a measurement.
{"formula": "Dy2O3", "space_group": "R-3c", "property": "elastic stiffness", "method": {"name": "r²SCAN, from the stresses under strains of about 1% with the atoms relaxed, at 0 K", "program": "our DFT code", "known_error": "In our tests of r²SCAN on semiconductors and insulators without moments, the bulk modulus was typically 6% from the measured one (167 crystals), and the shear modulus 4%, mostly too high (57)."}, "notes": ["The constants are the independent ones, in Voigt's notation, with x along a and y in the plane of a and b.", "The first three moduli are a polycrystal's, as Hill's means of Reuss's and Voigt's bounds, and they give the sound speeds and the Debye temperature. The hydrostatic bulk modulus is a single crystal's, in the limit of zero pressure. The minimum conductivity is Cahill's estimate of what vibrations alone would carry in the same solid fully disordered, at high temperature, and isn't the crystal's.", "An elastically stable crystal can still have unstable vibrations.", "With 4f held in the core, any softening from those electrons' order or their response to a strain is left out. In our tests on 19 such crystals of trivalent lanthanides, eight of them elements, the bulk modulus was typically 4% from the measured one.", "The remaining notes are on the crystal's structure and ground state.", "Dy is calculated as trivalent, with its 4f electrons held in the core, so their moment and levels are left out. Its PAW file is pslibrary's, regenerated with an added f projector that was set by agreement with VASP.", "The gap in r²SCAN is usually too narrow, but the 4f levels that are left out, above all Pr's and Tb's, can really lie inside a wide gap, and make the real one narrower still."], "caution": "The crystal's structure or ground state is in some doubt; see the notes after the results.", "values": {"bulk_modulus_GPa": 153, "shear_modulus_GPa": 67.4, "young_modulus_GPa": 176, "poisson_ratio": 0.31, "elastically_stable": true, "elastic_constants_GPa": {"C11": 281, "C12": 142, "C13": 100, "C33": 184, "C44": 68.8, "C14": 7.5}, "density_g_per_cm3": 8.55, "hydrostatic_bulk_modulus_GPa": 148, "bulk_modulus_bounds_GPa": [148, 159], "shear_modulus_bounds_GPa": [66.6, 68.3], "universal_anisotropy_index": 0.21, "bulk_over_shear_modulus": 2.28, "young_moduli_along_x_y_z_GPa": [191, 191, 136], "linear_compressibilities_along_x_y_z_per_TPa": [1.45, 1.45, 3.87], "longitudinal_sound_speed_km_per_s": 5.34, "transverse_sound_speed_km_per_s": 2.81, "mean_sound_speed_km_per_s": 3.14, "debye_temperature_K": 384, "minimum_lattice_thermal_conductivity_W_per_m_K": 1.0}, "measured": ["Measured on Dy2O3 (Mn2O3 type, Ia-3): Debye temperature 377.9 K (polycrystal, 298 K, from elastic constants).", "Measured on Dy2O3 (Mn2O3 type, Ia-3): Poisson's ratio 0.313 (polycrystal, 298 K, resonance).", "Measured on Dy2O3 (Ia-3): Young's modulus 186 GPa (powder, sonic resonance).", "Measured on Dy2O3 (Ia-3): Young's modulus 169.1 GPa (polycrystal, sonic resonance).", "Measured on Dy2O3 (Ia-3): bulk modulus 150 GPa (293 K).", "Measured on Dy2O3 (Ia-3): bulk modulus 144 GPa (powder, sonic resonance).", "Measured on Dy2O3 (Ia-3): density 8 g/cm³.", "Measured on Dy2O3 (Ia-3): density 8.1 g/cm³ (X-ray density).", "Measured on Dy2O3 (bcc, Ia-3): density 8.15 g/cm³.", "Measured on Dy2O3 (Mn2O3 type, Ia-3): longitudinal speed of sound 5.382 km/s (polycrystal, 298 K, resonance).", "Measured on Dy2O3 (Ia-3): shear modulus 65 GPa (ceramic, 298 K, extrapolated to zero porosity).", "Measured on Dy2O3 (Mn2O3 type, Ia-3): shear modulus 64.4 GPa (polycrystal, 298 K, resonance).", "Measured on Dy2O3 (Mn2O3 type, Ia-3): transverse speed of sound 2.809 km/s (polycrystal, 298 K, resonance)."], "structure": {"cell": {"a": 5.78, "c": 15.031}, "sites": [["Dy", "12c", 0, 0, 0.1415], ["O", "18e", 0.2919, 0, 0.25]], "relaxed_in": "r²SCAN", "starting_structure": "a calculated one from the Open Quantum Materials Database"}, "ground_state": {"method": "r²SCAN", "program": "our DFT code", "energy_above_hull_meV_per_atom": 50, "magnetic_order_without_4f_moments": "none"}, "notes_on_the_results": {"notes": ["The remaining notes are on the crystal's structure and ground state.", "The crystal lies 50 meV per atom above another structure of this formula, one from the Materials Project in space group Ia-3."]}, "run_times": {"this_property": ["Our DFT code, r²SCAN relaxation in a fixed cell for the elastic constants, 4 runs (10 atoms, 5×5×5 k-mesh, 4 steps): 8 to 11 s each on 16 vCPUs (AMD EPYC), summing to 39 s."]}}